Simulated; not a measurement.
{"formula": "BaSc2Te4", "space_group": "Pnma", "property": "infrared spectrum", "method": {"name": "r²SCAN+rVV10, from the harmonic vibrations at Γ and the Born charges, with the response to a field in r²SCAN", "program": "dft", "known_error": "In our tests of r²SCAN on 200 measured infrared and Raman lines of 41 crystals, half of the frequencies were within 1.6% and nine in ten within 7%, soft ones worst, but no intensity was compared with a measurement."}, "notes": ["By symmetry, the optical modes are 14Ag + 7B1g + 14B2g + 7B3g, seen in Raman spectra alone; 13B1u + 6B2u + 13B3u, seen in infrared spectra alone; and 7Au, seen in neither.", "Only a few kinds of bond are examined in naming a mode's motion, so it may also stretch others.", "The lines are at their harmonic, transverse frequencies. Stability away from Γ wasn't calculated. Intensities are areas, averaged over directions and for a mole of the formula as it's written. A relative one has the largest as 100, and is null where symmetry forbids the line. Brackets give the direction of the field that is absorbed. Only the main shares of the kinetic energy are given.", "The values leave out spin–orbit coupling.", "The remaining notes are on the crystal's structure and ground state.", "Without spin–orbit coupling, a narrow gap in r²SCAN+rVV10 of a compound of Sb, Te, Hg or Tl can be too wide as well as too narrow.", "With spin–orbit coupling a gap in r²SCAN+rVV10 is usually too narrow, so it needn't be nearer the real one than the gap without."], "caution": "Some of these results are doubtful; see the notes after them.", "values": {"infrared_active_lines": 32, "strongest_line_cm-1": 196, "its_intensity_km_per_mol": 700, "total_intensity_km_per_mol": 2932, "highest_polar_longitudinal_frequency_cm-1": 250, "lines": [{"frequency_cm-1": 39, "symmetry": "Ag", "relative_intensity": null, "raman_active": true, "kinetic_energy": "Te 65%, Ba 25%"}, {"frequency_cm-1": 39, "symmetry": "B3u (∥ a)", "relative_intensity": 0, "raman_active": false, "kinetic_energy": "Te 69%, Ba 20%"}, {"frequency_cm-1": 41, "symmetry": "Au", "relative_intensity": null, "raman_active": false, "kinetic_energy": "Te 74%"}, {"frequency_cm-1": 44, "symmetry": "B1u (∥ c)", "relative_intensity": 0, "raman_active": false, "kinetic_energy": "Te 76%, Sc 15%"}, {"frequency_cm-1": 47, "symmetry": "B1g", "relative_intensity": null, "raman_active": true, "kinetic_energy": "Te 59%, Ba 29%"}, {"frequency_cm-1": 49, "symmetry": "B3u (∥ a)", "relative_intensity": 0, "raman_active": false, "kinetic_energy": "Te 73%, Ba 15%"}, {"frequency_cm-1": 51, "symmetry": "Au", "relative_intensity": null, "raman_active": false, "kinetic_energy": "Te 77%, Sc 18%"}, {"frequency_cm-1": 53, "symmetry": "Ag", "relative_intensity": null, "raman_active": true, "kinetic_energy": "Te 52%, Ba 45%"}, {"frequency_cm-1": 55, "symmetry": "B3g", "relative_intensity": null, "raman_active": true, "kinetic_energy": "Te 55%, Ba 35%"}, {"frequency_cm-1": 56, "symmetry": "B2g", "relative_intensity": null, "raman_active": true, "kinetic_energy": "Te 53%, Ba 42%"}, {"frequency_cm-1": 57, "symmetry": "B2u (∥ b)", "relative_intensity": 0, "raman_active": false, "kinetic_energy": "Te 80%, Sc 19%"}, {"frequency_cm-1": 60, "symmetry": "B1g", "relative_intensity": null, "raman_active": true, "kinetic_energy": "Te 71%"}, {"frequency_cm-1": 63, "symmetry": "B3g", "relative_intensity": null, "raman_active": true, "kinetic_energy": "Te 80%, Sc 19%"}, {"frequency_cm-1": 63, "symmetry": "B2g", "relative_intensity": null, "raman_active": true, "kinetic_energy": "Te 91%"}, {"frequency_cm-1": 64, "symmetry": "B1u (∥ c)", "relative_intensity": 0, "raman_active": false, "kinetic_energy": "Te 51%, Ba 39%"}, {"frequency_cm-1": 66, "symmetry": "Ag", "relative_intensity": null, "raman_active": true, "kinetic_energy": "Te 57%, Ba 29%"}, {"frequency_cm-1": 66, "symmetry": "B2g", "relative_intensity": null, "raman_active": true, "kinetic_energy": "Te 74%"}, {"frequency_cm-1": 66, "symmetry": "Au", "relative_intensity": null, "raman_active": false, "kinetic_energy": "Ba 57%, Te 40%"}, {"frequency_cm-1": 71, "symmetry": "B3g", "relative_intensity": null, "raman_active": true, "kinetic_energy": "Te 51%, Ba 41%"}, {"frequency_cm-1": 75, "symmetry": "B1u (∥ c)", "relative_intensity": 0, "raman_active": false, "kinetic_energy": "Te 96%"}, {"frequency_cm-1": 75, "symmetry": "B3u (∥ a)", "relative_intensity": 0, "raman_active": false, "kinetic_energy": "Te 68%, Ba 26%"}, {"frequency_cm-1": 80, "symmetry": "B2u (∥ b)", "relative_intensity": 2, "raman_active": false, "kinetic_energy": "Ba 65%, Te 30%"}, {"frequency_cm-1": 81, "symmetry": "B1u (∥ c)", "relative_intensity": 0, "raman_active": false, "kinetic_energy": "Te 88%"}, {"frequency_cm-1": 81, "symmetry": "B3u (∥ a)", "relative_intensity": 0, "raman_active": false, "kinetic_energy": "Te 79%"}, {"frequency_cm-1": 83, "symmetry": "B1g", "relative_intensity": null, "raman_active": true, "kinetic_energy": "Te 48%, Ba 41%"}, {"frequency_cm-1": 85, "symmetry": "B1u (∥ c)", "relative_intensity": 5, "raman_active": false, "kinetic_energy": "Te 56%, Ba 41%"}, {"frequency_cm-1": 85, "symmetry": "Ag", "relative_intensity": null, "raman_active": true, "kinetic_energy": "Te 94%"}, {"frequency_cm-1": 86, "symmetry": "B2g", "relative_intensity": null, "raman_active": true, "kinetic_energy": "Ba 66%, Te 33%"}, {"frequency_cm-1": 89, "symmetry": "B2g", "relative_intensity": null, "raman_active": true, "kinetic_energy": "Te 86%"}, {"frequency_cm-1": 90, "symmetry": "Ag", "relative_intensity": null, "raman_active": true, "kinetic_energy": "Te 77%, Ba 18%"}, {"frequency_cm-1": 95, "symmetry": "B2u (∥ b)", "relative_intensity": 0, "raman_active": false, "kinetic_energy": "Te 99%"}, {"frequency_cm-1": 96, "symmetry": "B3u (∥ a)", "relative_intensity": 3, "raman_active": false, "kinetic_energy": "Te 89%"}, {"frequency_cm-1": 97, "symmetry": "Ag", "relative_intensity": null, "raman_active": true, "kinetic_energy": "Te 88%"}, {"frequency_cm-1": 97, "symmetry": "B3u (∥ a)", "relative_intensity": 12, "raman_active": false, "kinetic_energy": "Te 58%, Ba 40%"}, {"frequency_cm-1": 98, "symmetry": "B1g", "relative_intensity": null, "raman_active": true, "kinetic_energy": "Te 97%"}, {"frequency_cm-1": 98, "symmetry": "Au", "relative_intensity": null, "raman_active": false, "kinetic_energy": "Te 99%"}, {"frequency_cm-1": 99, "symmetry": "B2g", "relative_intensity": null, "raman_active": true, "kinetic_energy": "Te 77%, Ba 17%"}, {"frequency_cm-1": 101, "symmetry": "B3g", "relative_intensity": null, "raman_active": true, "kinetic_energy": "Te 96%"}, {"frequency_cm-1": 102, "symmetry": "B1u (∥ c)", "relative_intensity": 1, "raman_active": false, "kinetic_energy": "Te 60%, Ba 37%"}, {"frequency_cm-1": 102, "symmetry": "Ag", "relative_intensity": null, "raman_active": true, "kinetic_energy": "Te 66%, Ba 30%"}, {"frequency_cm-1": 103, "symmetry": "B2u (∥ b)", "relative_intensity": 0, "raman_active": false, "kinetic_energy": "Te 85%"}, {"frequency_cm-1": 104, "symmetry": "B2g", "relative_intensity": null, "raman_active": true, "kinetic_energy": "Te 77%, Ba 21%"}, {"frequency_cm-1": 106, "symmetry": "Au", "relative_intensity": null, "raman_active": false, "kinetic_energy": "Te 73%, Ba 26%"}, {"frequency_cm-1": 106, "symmetry": "B1u (∥ c)", "relative_intensity": 12, "raman_active": false, "kinetic_energy": "Te 57%, Ba 41%"}, {"frequency_cm-1": 106, "symmetry": "B2g", "relative_intensity": null, "raman_active": true, "kinetic_energy": "Te 90%"}, {"frequency_cm-1": 107, "symmetry": "B3u (∥ a)", "relative_intensity": 2, "raman_active": false, "kinetic_energy": "Te 51%, Ba 44%"}, {"frequency_cm-1": 107, "symmetry": "B1g", "relative_intensity": null, "raman_active": true, "kinetic_energy": "Te 84%"}, {"frequency_cm-1": 108, "symmetry": "Ag", "relative_intensity": null, "raman_active": true, "kinetic_energy": "Te 74%, Ba 23%"}, {"frequency_cm-1": 109, "symmetry": "B3g", "relative_intensity": null, "raman_active": true, "kinetic_energy": "Te 77%, Ba 21%"}, {"frequency_cm-1": 119, "symmetry": "B3u (∥ a)", "relative_intensity": 0, "raman_active": false, "kinetic_energy": "Te 89%"}, {"frequency_cm-1": 123, "symmetry": "B1u (∥ c)", "relative_intensity": 2, "raman_active": false, "kinetic_energy": "Te 91%"}, {"frequency_cm-1": 128, "symmetry": "Ag", "relative_intensity": null, "raman_active": true, "kinetic_energy": "Te 81%"}, {"frequency_cm-1": 129, "symmetry": "B2g", "relative_intensity": null, "raman_active": true, "kinetic_energy": "Te 80%"}, {"frequency_cm-1": 136, "symmetry": "B2g", "relative_intensity": null, "raman_active": true, "kinetic_energy": "Te 80%"}, {"frequency_cm-1": 136, "symmetry": "B1u (∥ c)", "relative_intensity": 0, "raman_active": false, "kinetic_energy": "Te 99%"}, {"frequency_cm-1": 136, "symmetry": "Ag", "relative_intensity": null, "raman_active": true, "kinetic_energy": "Te 92%"}, {"frequency_cm-1": 139, "symmetry": "B3u (∥ a)", "relative_intensity": 0, "raman_active": false, "kinetic_energy": "Te 97%"}, {"frequency_cm-1": 159, "symmetry": "B3g", "relative_intensity": null, "raman_active": true, "kinetic_energy": "Sc 79%, Te 21%", "motion": "stretches Sc–Te"}, {"frequency_cm-1": 159, "symmetry": "B1g", "relative_intensity": null, "raman_active": true, "kinetic_energy": "Sc 78%, Te 22%", "motion": "stretches Sc–Te"}, {"frequency_cm-1": 161, "symmetry": "B2u (∥ b)", "relative_intensity": 73, "raman_active": false, "kinetic_energy": "Sc 80%, Te 20%", "motion": "stretches Sc–Te"}, {"frequency_cm-1": 161, "symmetry": "Au", "relative_intensity": null, "raman_active": false, "kinetic_energy": "Sc 80%, Te 20%", "motion": "stretches Sc–Te"}, {"frequency_cm-1": 171, "symmetry": "B3g", "relative_intensity": null, "raman_active": true, "kinetic_energy": "Sc 81%, Te 19%", "motion": "stretches Sc–Te"}, {"frequency_cm-1": 172, "symmetry": "B1g", "relative_intensity": null, "raman_active": true, "kinetic_energy": "Sc 82%, Te 18%", "motion": "stretches Sc–Te"}, {"frequency_cm-1": 175, "symmetry": "Au", "relative_intensity": null, "raman_active": false, "kinetic_energy": "Sc 82%, Te 17%", "motion": "stretches Sc–Te"}, {"frequency_cm-1": 175, "symmetry": "B2u (∥ b)", "relative_intensity": 98, "raman_active": false, "kinetic_energy": "Sc 82%, Te 17%", "motion": "stretches Sc–Te"}, {"frequency_cm-1": 177, "symmetry": "Ag", "relative_intensity": null, "raman_active": true, "kinetic_energy": "Sc 76%, Te 24%", "motion": "stretches Sc–Te"}, {"frequency_cm-1": 178, "symmetry": "B3u (∥ a)", "relative_intensity": 42, "raman_active": false, "kinetic_energy": "Sc 80%, Te 19%", "motion": "stretches Sc–Te"}, {"frequency_cm-1": 180, "symmetry": "B1u (∥ c)", "relative_intensity": 16, "raman_active": false, "kinetic_energy": "Sc 82%, Te 18%", "motion": "stretches Sc–Te"}, {"frequency_cm-1": 192, "symmetry": "B2g", "relative_intensity": null, "raman_active": true, "kinetic_energy": "Sc 79%, Te 19%", "motion": "stretches Sc–Te"}, {"frequency_cm-1": 195, "symmetry": "Ag", "relative_intensity": null, "raman_active": true, "kinetic_energy": "Sc 89%", "motion": "stretches Sc–Te"}, {"frequency_cm-1": 196, "symmetry": "B1u (∥ c)", "relative_intensity": 100, "raman_active": false, "kinetic_energy": "Sc 83%, Te 16%", "motion": "stretches Sc–Te"}, {"frequency_cm-1": 203, "symmetry": "B2g", "relative_intensity": null, "raman_active": true, "kinetic_energy": "Sc 78%, Te 20%", "motion": "stretches Sc–Te"}, {"frequency_cm-1": 206, "symmetry": "B3u (∥ a)", "relative_intensity": 39, "raman_active": false, "kinetic_energy": "Sc 83%, Te 17%", "motion": "stretches Sc–Te"}, {"frequency_cm-1": 228, "symmetry": "B2g", "relative_intensity": null, "raman_active": true, "kinetic_energy": "Sc 92%", "motion": "stretches Sc–Te"}, {"frequency_cm-1": 228, "symmetry": "Ag", "relative_intensity": null, "raman_active": true, "kinetic_energy": "Sc 87%", "motion": "stretches Sc–Te"}, {"frequency_cm-1": 231, "symmetry": "B3u (∥ a)", "relative_intensity": 3, "raman_active": false, "kinetic_energy": "Sc 89%", "motion": "stretches Sc–Te"}, {"frequency_cm-1": 236, "symmetry": "Ag", "relative_intensity": null, "raman_active": true, "kinetic_energy": "Sc 92%", "motion": "stretches Sc–Te"}, {"frequency_cm-1": 236, "symmetry": "B1u (∥ c)", "relative_intensity": 0, "raman_active": false, "kinetic_energy": "Sc 87%", "motion": "stretches Sc–Te"}, {"frequency_cm-1": 240, "symmetry": "B2g", "relative_intensity": null, "raman_active": true, "kinetic_energy": "Sc 87%", "motion": "stretches Sc–Te"}, {"frequency_cm-1": 242, "symmetry": "B1u (∥ c)", "relative_intensity": 3, "raman_active": false, "kinetic_energy": "Sc 88%", "motion": "stretches Sc–Te"}, {"frequency_cm-1": 245, "symmetry": "B3u (∥ a)", "relative_intensity": 0, "raman_active": false, "kinetic_energy": "Sc 87%", "motion": "stretches Sc–Te"}]}, "structure": {"cell": {"a": 13.349, "b": 4.284, "c": 15.595}, "sites": [["Ba", "4c", 0.2374, 0.25, 0.1718], ["Sc", "4c", 0.0561, 0.25, 0.3904], ["Sc", "4c", 0.0804, 0.25, 0.9035], ["Te", "4c", 0.0882, 0.25, 0.5738], ["Te", "4c", 0.297, 0.25, 0.8502], ["Te", "4c", 0.3781, 0.25, 0.5264], ["Te", "4c", 0.4716, 0.25, 0.2845]], "relaxed_in": "r²SCAN+rVV10", "starting_structure": "a calculated one from the Materials Project"}, "ground_state": {"method": "r²SCAN+rVV10", "program": "dft", "energy_above_hull_meV_per_atom": 0, "magnetic_order": "none"}, "notes_on_the_results": {"notes": ["The second strongest line, at 175 cm⁻¹, is 98% as strong as the strongest, so a small error could make them change places.", "The Born charges, as means over directions and each element's atoms, are 2.79 for Ba, 3.94 for Sc and −2.67 for Te. A line's dipole needn't follow from the mean Born charges, since their principal values run from 3.05 to 4.71 for Sc and from −3.84 to −1.81 for Te.", "The remaining notes are on the crystal's structure and ground state.", "The ground state's band edges weren't searched for again with spin–orbit coupling, so its gap with that may be too wide."]}, "run_times": {"this_property": ["r²SCAN+rVV10 finite-difference Γ-point phonons with their ground state (28 atoms, 60 k-points): 14 min on 16 vCPUs (AMD EPYC).", "r²SCAN DFPT permittivity and Born charges with their ground state (28 atoms, 60 k-points, further k-points of its own for the field's response): 4.8 min on 16 vCPUs (AMD EPYC).", "Together these used 5.0 vCPU-hours."]}}